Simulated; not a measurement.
{"formula": "YScO3", "space_group": "Pnma", "property": "point defect", "of": {"defect": "Mg on Sc's site"}, "method": {"name": "r²SCAN supercell at one k-point, searched from several starting structures in PBEsol, relaxed in VASP, given its energies by single points in our DFT code, corrected for its size, and set against HSE06's band edges", "program": "VASP 6.6.1 for the supercells' structures, with our DFT code for their energies, our DFT code for the band edges and the permittivity, and pydefect 0.10.1 for the correction", "known_error": "Twenty-four acceptors' levels were 0.26 eV from measured ones on average, and mostly too deep, and localised holes were up to 0.8 eV too deep; formation energies were 0.5 eV off for Schottky and Frenkel pairs, nearly all in halides, and a like calculation of neutral oxygen vacancies was 0.8 eV off. All those tests but the oxygen vacancies' had VASP's energies for the supercells, and not our DFT code's. The cells weren't relaxed again in our DFT code, which would usually change the energies only slightly. A capture's relaxation and emission peak are more sensitive to that."}, "notes": ["Charges from +1 to −1 were calculated, in a supercell of 80 atoms whose images lie 10.8 Å apart. There, at one mean-value k-point, away from Γ, VASP relaxed seven defect structures with PBEsol, and then, with r²SCAN, the best at each charge that the defect held. A relaxation stops, often at its first step in the second functional, once it is predicted to gain under 4 meV more in the first or 8 meV in the second, and that gain is counted. One that runs out of steps may have up to 50 meV left. The size correction (after Kumagai and Oba) uses a static permittivity of 21 to 34 by axis.", "The remaining notes are on the crystal's structure and ground state.", "The gap in r²SCAN is typically 20 to 30% too narrow, by our tests."], "caution": "Some of these results are doubtful; see the notes after them.", "structure": {"cell": {"a": 5.712, "b": 7.911, "c": 5.421}, "sites": [["Y", "4c", 0.0631, 0.25, 0.4803], ["Sc", "4a", 0, 0, 0], ["O", "4c", 0.4433, 0.25, 0.6292], ["O", "8d", 0.1939, 0.5677, 0.691]], "relaxed_in": "r²SCAN", "starting_structure": "a calculated one from the Materials Project"}, "values": {"host_band_gap_eV": 6.33, "stable_charges": null, "transition_levels": [{"charges": "+1/0", "above_valence_band_eV": null, "below_conduction_band_eV": null}, {"charges": "0/-1", "above_valence_band_eV": null, "below_conduction_band_eV": null}], "formation_energy_with_fermi_level_at_valence_band_top_eV": {"+1": null, "0": 1.81, "-1": 2.57}, "formation_energy_with_fermi_level_in_mid_gap_eV": -0.59, "growth_for_these_energies": {"favours_the_defect": "most", "chemical_potentials_from_elements_at_0_K_eV": {"Mg": -4.85, "Sc": -7.99}, "in_equilibrium_with": ["the phases into which the crystal would decompose, in its place", "O₂ gas at 1000 K and 1 bar", "solid Y₃ScO₆ (structure by analogy)", "solid MgO from the Materials Project"]}, "unpaired_electrons": {"+1": null, "0": 1, "-1": 0}, "capture_of_a_carrier": {"charge_before": 0, "captures": "electron", "zero_phonon_line_eV": 5.57, "relaxation_energy_eV": 1.1, "mean_phonon_energy_meV": 52, "huang_rhys_factor": 21.2, "classical_barrier_to_nonradiative_capture_eV": 4.54, "emission_peak_if_radiative_eV": 4.47, "emission_width_at_300_K_eV": 0.64}}, "ground_state": {"method": "r²SCAN", "program": "our DFT code", "energy_above_hull_meV_per_atom": 15, "magnetic_order": "none"}, "notes_on_the_results": {"notes": ["Aligned by the mean electrostatic potential, HSE06's valence-band top lies 0.71 eV below r²SCAN's, and its conduction-band bottom 0.54 eV above r²SCAN's, whose gap is 5.08 eV with the supercell's settings. Unless it is said below, a deep level stays put while those edges move, so its depth changes by that edge's shift.", "The formation energies and levels are from single points in our DFT code with r²SCAN, at the same k-point, on the structures that VASP relaxed: the perfect cell's and the defect's at charges of +1 and −1, and also as the trapped hole distorts it. The elements' energies are our DFT code's too, as the chemical potentials are. The structures, the spins, the orbitals that decide which states count and the relaxation that follows a capture are VASP's. So are r²SCAN's own gap and band edges above, and the energy by which the perfect crystal traps a carrier, which therefore compares only roughly with the energies here.", "The level (+1/0) isn't settled, since if the localised hole comes out too deep, it comes out too near the valence band. At the level (0/−1) the hole is localised on a single O (one with 1 Mg, 1 Sc and 2 Y neighbours). Its energy is taken from the orbital that it empties, in the distorted cell with that orbital filled, since r²SCAN would spread it out, and moves with the valence-band top from r²SCAN to HSE06.", "At a charge of −1, it has 6 O at 2.08 to 2.14 Å, where Sc had 6 O at 2.08 to 2.12 Å. At a charge of +1, it has 6 O at 1.96 to 2.17 Å, where Sc had 6 O at 2.08 to 2.12 Å, and 2 O atoms have moved 0.7 to 0.8 Å off their sites. At a charge of 0 the defect has the localised hole. 70% of its orbital is on one O. The O's bond to Sc, of 2.09 Å, lengthens by 0.15 Å, its bond to Mg, of 2.14 Å, lengthens by 0.10 Å, and its 2 bonds to Y, of 2.19 to 2.27 Å, lengthen by 0.12 Å.", "These energies put the crystal 15 meV per atom above its competing phases of other formulas, which is within the functional's error, so it is taken as level with them, which narrows the chemical potentials' range or fixes them.", "At a charge of 0 the defect can capture an electron from the conduction-band bottom, which frees 5.57 eV. The atoms then move, by 2.7 amu^½ Å in mass-weighted distance, and give 1.10 eV to phonons, so the emission peaks at 4.47 eV. Of that relaxation, 0.36 eV is the correction for the cell's size, mostly for the ions' polarisation beyond it. The motion and its forces are only those within the cell. By the forces that set off that motion, the phonons' mean energy is 52 meV, and so the Huang–Rhys factor is 21. That makes the band 0.56 eV wide at half its height in the cold, and 0.64 eV at 300 K. The two states' parabolas cross 4.5 eV up, which is the classical barrier to capture without light. Any error in HSE06's gap passes into these energies. Stiff modes rule the phonons' mean energy, so the Huang–Rhys factor is a lower bound. The electron is taken from its band's edge, though by this method it first traps itself in this crystal, by 0.47 eV, which would lower the zero-phonon line by as much. In our tests in GaN, this method's emission peaks were 0.15 to 0.9 eV too low.", "By this method a hole also traps itself in the perfect crystal, by 0.47 eV, so no more than the rest of its depth binds it to the defect.", "O₂ is taken as no richer than at 1000 K and 1 bar, and all else is at 0 K. With the Fermi level less than 3.76 eV below the conduction-band bottom its energy is below zero, so it would form until it had pushed the Fermi level back.", "The charge 0 is stable by only 0.25 eV, which is within this method's error, so it may not be stable at all. This Mg has no valence electron left to give once the defect's charge is −1, so at +1 the further holes are on the host's atoms, some of which may have formed a new bond. Only the nearest neighbours are listed, so longer bonds may be left out. HSE06 often makes so wide a gap too narrow, by a few tenths of an eV or, in the widest, by over 2 eV, so levels may lie further from one edge or both than is given, and one just inside the true gap may be missed. The edges' error also passes into the formation energies of charged states, and of those with a shallow or localised carrier.", "With two or more holes, this defect may have a lower structure than the search found, since two O atoms can then bond, and not every pair was tried. So the values that this is likeliest to change aren't given, and the others are for the structures that were found."]}, "run_times": {"this_property": ["Our DFT code, r²SCAN single point, 5 runs: from 6 s (20 atoms, 36 k-points) to 51 s (80 atoms, 1 k-point, charged cell) on 4 vCPUs, summing to 3.4 min.", "Our DFT code, HSE06 single point with band energies (20 atoms, 24 k-points, bands at 1 k-point): 37 s on 16 vCPUs (AMD EPYC).", "Our DFT code, r²SCAN single point with band energies, 2 runs (20 atoms, 90 k-points): 14 s (bands at 4 k-points) and 33 s (bands at 14 k-points) on 4 vCPUs.", "Our DFT code, r²SCAN DFPT Γ-point phonons, permittivity and Born charges with their ground state (20 atoms, 36 k-points, further k-points of its own for the field's response): 38 s on 16 vCPUs (AMD EPYC).", "pydefect, finite-size charge corrections, 17 runs: 2 to 4 s each on 4 vCPUs, summing to 42 s.", "Its runs, timed or not, include those on the perfect crystal, and any on an element, but not those behind its hull of competing phases."]}}